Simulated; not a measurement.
{"formula": "Sr3Sn2O7", "space_group": "Cmcm", "property": "orbital make-up of the electronic states", "method": {"name": "r²SCAN, with Löwdin's projections of the states", "program": "our DFT code", "known_error": "In our tests on 61 crystals, our DFT code and VASP agreed within 0.05 eV on a centre and 1 point on a share nine times in ten, but another choice of orbitals often changes a share by 10 to 60% of itself, and typically moves a centre by 0.1 eV, or by 0.3 for an early metal's d and 0.7 for a metal's p."}, "notes": ["Our DFT code projects the states on free atoms' orbitals, made orthogonal by Löwdin's method, and our own script averages over energy, so counts and shares are approximate.", "A shell's centre is the mean energy of the middle 80% of its filled states, over all its element's atoms, and its marks are the means around their 10% and 90% points. Its count includes its share of the bonds, so a formally empty shell has one too.", "What a shell has below the lowest energy that is counted, as in the 2s bands of N, O and F, is left out, so its count can be short.", "Energies are from the valence-band top, and states are counted down to −12 eV, or −17 for Sn 5s. A shell may have gaps between its marks, so its centre is a mean and needn't be a level. Weight in a distant band can pull a mark far out, and the centre too.", "The shares of the highest filled and the lowest empty state are means over any states that are degenerate with them. Those within 0.3 eV can differ, since a flatter band nearby can outweigh that state.", "The empty d shell of Sr is projected on for the shares, and not for the counts.", "The d shell of Sr is wide enough to take in part of the neighbours' states, so its weight in the filled states can be too high.", "These states are calculated without spin–orbit coupling, which would split Sn 5p.", "The remaining notes are on the crystal's structure and ground state.", "The gap in r²SCAN is typically 20 to 30% too narrow, by our tests."], "caution": "Some of these results are doubtful; see the notes after them.", "structure": {"cell": {"a": 20.539, "b": 5.798, "c": 5.722}, "sites": [["Sr", "4c", 0, 0.2468, 0.25], ["Sr", "8g", 0.1868, 0.2388, 0.25], ["Sn", "8g", 0.0985, 0.7489, 0.25], ["O", "4c", 0, 0.6832, 0.25], ["O", "8e", 0.0842, 0, 0], ["O", "8e", 0.3897, 0, 0], ["O", "8g", 0.197, 0.8038, 0.25]], "relaxed_in": "r²SCAN", "starting_structure": "a calculated one from the Materials Project"}, "values": {"filled_shells": {"Sn 5s": {"electrons_per_atom": 0.6, "centre_eV": -6.32, "lower_mark_eV": -9.1, "upper_mark_eV": -3.7}, "Sn 5p": {"electrons_per_atom": 0.9, "centre_eV": -3.49, "lower_mark_eV": -5.5, "upper_mark_eV": -1.7}, "O 2p": {"electrons_per_atom": 5.2, "centre_eV": -1.49, "lower_mark_eV": -4.2, "upper_mark_eV": -0.3}}, "shares_within_0.3_eV_of_the_valence_band_top_percent": {"O 2p": 95, "Sr 4d": 3, "the rest": 2}, "shares_within_0.3_eV_of_the_conduction_band_bottom_percent": {"Sn 5s": 39, "O 2p": 18, "Sn 5p": 1, "Sr 4d": 1, "the rest": 40}, "shares_of_the_highest_filled_state_percent": {"O 2p": 96, "Sr 4d": 2, "the rest": 2}, "shares_of_the_lowest_empty_state_percent": {"Sn 5s": 36, "O 2p": 16, "Sn 5p": 1, "the rest": 47}}, "ground_state": {"method": "r²SCAN", "program": "our DFT code", "energy_above_hull_meV_per_atom": 1, "magnetic_order": "none"}, "notes_on_the_results": {"notes": ["The rest of the states lies in shells that aren't named, such as most elements' outer s, or in no orbital, as between the atoms. At the conduction-band bottom it is so large that the named shells are a poor description. Most metals' empty p shells aren't projected on, so their neighbours' counts and shares take in part of that weight."]}, "run_times": {"this_property": ["Our DFT code, r²SCAN single point with density of states, 2 runs (24 atoms, 5×5×5 k-mesh, 10×10×10 k-mesh for the density of states): 37 to 60 s each on 16 vCPUs (AMD EPYC).", "Of these, the runs added for the analysis of the shells used 9.9 vCPU-minutes.", "Of these, the runs added for the analysis of the band edges used 16 vCPU-minutes."]}}